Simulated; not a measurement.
{"formula": "Na2CO3", "space_group": "C2/m", "property": "lattice thermal conductivity", "of": {"temperature_K": 300}, "method": {"name": "harmonic phonons by finite displacements in r²SCAN", "program": "Our DFT code for the forces and phonopy 4.13 for the interpolation, with our own scripts for the force constants and sums", "known_error": "In our tests of r²SCAN, 11 of 136 crystals with a measured structure had an imaginary mode, and in 7 crystals whose lowest mode was at 20i to 73i cm⁻¹, VASP's lay within 9 cm⁻¹ of it."}, "notes": ["Wavevectors q are in the reciprocal axes of the conventional cell.", "The remaining notes are on the crystal's structure and ground state.", "The gap in r²SCAN is typically 20 to 30% too narrow, by our tests."], "caution": "Some of these results are doubtful; see the notes after them.", "structure": {"cell": {"a": 8.813, "b": 5.276, "c": 5.949, "beta": 103.11}, "sites": [["Na", "2a", 0, 0, 0], ["Na", "2c", 0, 0, 0.5], ["Na", "4i", 0.3312, 0, 0.2603], ["C", "4i", 0.3361, 0, 0.7504], ["O", "4i", 0.2125, 0, 0.8312], ["O", "8j", 0.1017, 0.2892, 0.2914]], "relaxed_in": "r²SCAN", "starting_structure": "a calculated one from the Materials Project"}, "values": {"conductivity_W_per_m_K": null}, "ground_state": {"method": "r²SCAN", "program": "our DFT code", "energy_above_hull_meV_per_atom": 0, "magnetic_order": "none"}, "notes_on_the_results": {"notes": ["No conductivity was calculated, since the Boltzmann equation needs every phonon to be real.", "There are imaginary modes at 4 of the 6 wavevectors that were calculated. The lowest calculated mode is 72i cm⁻¹ at q = (0, 0, 1/2). It has 82% of its kinetic energy on O and 16% on Na. O moves furthest. So the crystal would distort at 0 K, unless zero-point motion prevents it. Heat can make such a structure stable, which harmonic phonons can't show."]}, "run_times": {"this_property": ["Our DFT code, r²SCAN single point, 27 runs (12 atoms, 120 k-points): 10 to 16 s each on 4 vCPUs (AMD EPYC), summing to 6.0 min.", "Our DFT code, r²SCAN single point, 74 runs (24 atoms, 60 k-points): 5 to 17 s each on 16 vCPUs (AMD EPYC), summing to 11 min.", "Our DFT code, r²SCAN DFPT permittivity and Born charges with their ground state (12 atoms, 72 k-points, further k-points of its own for the field's response): 7 s on 16 vCPUs (AMD EPYC).", "phonopy, phonon spectrum and thermal properties from given force constants (12 atoms): 4 s on 4 vCPUs (AMD EPYC).", "phonopy, phonon density of states from given force constants (12 atoms): 3 s on 4 vCPUs (AMD EPYC).", "Together these used 3.4 vCPU-hours."]}}